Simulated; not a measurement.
{"step": "Mo(C6H6)* → Mo* + C6H6*", "covered_by": "CN*, 5 in the cell, or 4.5 a nm²", "abbreviations": {"C6H6": "benzene, C6H6"}, "face": "Mo(110)", "about": "Part of a network of reactions for the thermal atomic layer deposition of Mo on itself. The slab was cut from the crystal at rev-vdW-DF2's lattice (a = 3.149 Å), and is 6.7 Å thick, with its lowest 50% of atoms held. In rev-vdW-DF2's tests of this slab with Cl, CO and an adatom, a finer k-mesh than the energies' moved an energy of adsorption by up to 0.03 eV (1.5%), a wider cell (where the site was the same) by 0.02 eV (0.8%), and more held layers by 0.02 eV (0.9%), where the percentages are of those energies' mean size. ", "method": "Plane-wave PAW DFT in our DFT code. rev-vdW-DF2 made the structures and vibrations, from starts that learned potentials proposed, and r²SCAN+rVV10, optB88-vdW and RPBE are single points on those structures. optB88-vdW is close kin to rev-vdW-DF2, so their agreement shows little. RPBE has no dispersion, so it binds large fragments too weakly, to the slab and to each other. A star marks what is adsorbed. Energies are electronic, with no zero-point energy unless they say so. PET-MAD ran with D3 dispersion. The slab is Mo64, with its lowest 32 atoms held, in a cell of 1.12 nm² by 25 Å, with a dipole correction. Its k-mesh is 2×2 shifted for structures and 3×3 for energies, which are extrapolated from a Gaussian smearing of 0.2 eV. Each energy had a search for lower electronic states. rev-vdW-DF2's also tested for a magnet, and the other methods have spin only where it found one. In a bond or a structure the slab's atoms are marked (s) and the layer's (l), and z is from the slab's highest atom under the layer alone. Atoms count as bonded within 1.22 times the sum of their covalent radii plus 0.1 Å, and hollows of different stacking aren't told apart. Wavenumbers are with the slab held still, so by the reduced mass the stretch of a bond to one of its atoms is too low, by up to about half where that atom is much the lighter. The layer is held still too, so the stretch of a heavy atom's bond to one of its light atoms can be several times too low. The layer's copies are spectators, and whatever the equation names is added to them. Every structure has that same count, which stay whole on the slab but are arranged anew, and its energy is taken against the layer alone, as its own search arranged it, which needn't be the lowest way. What is added can squeeze the spectators into the rest of a small cell, which can cost more than on a wide face at this coverage. Only a metal atom that is added, bare or in a complex, may bond to spectators, and not if one of its ligands is their like. Any other bond to one counts as another species, and so as another step. Whether such a layer would form, or last at a process's temperature, isn't tested here. Each reactant and product is at its lowest found, in a cell of its own with the whole layer.", "the_layer_alone_in_rev-vdW-DF2": {"copies_by_their_bonds": {"C to 3 Mo; N to 3 Mo": 5}}, "search": "The learned potential PET-MAD began 64 scans, tried tops in 144 further arrangements of the spectators, and refined the lowest. A further search put DFT's top on the clean face among the spectators. DFT tried only the lowest few paths, and a lower one may exist. Moves between sites, of the spectators too, are taken to be faster than the step.", "known_errors": ["Against 15 barriers of small molecules on Ru, Rh, Ir and NiAl, derived from measurements (three are those of functionals that match molecular beams, one of them RPBE), the mean absolute error was 0.41 eV (46% of the mean size) in rev-vdW-DF2, 0.50 (55%) in r²SCAN+rVV10, 0.35 (39%) in optB88-vdW and 0.16 (18%) in RPBE. On average rev-vdW-DF2 put the 7 from the gas 0.56 eV (77%) too low, the 5 splittings on the surface 0.29 eV (31%) too low and the 3 recombinations 0.28 eV (22%) too high. In rev-vdW-DF2, 29 differences between them of over 0.2 eV (0.87 on average) were 58% off, and 86% had the right sign. So rev-vdW-DF2 missed our pass mark (0.2 eV and 25%, with differences under 50% off and 85% right in sign). RPBE met it. Trends between faces are barely tested. No measured case had a halogen, a precursor or a large ligand, or was on Mo or a silicide.", "In all 26 whole reactions that were checked against tabulated enthalpies (of metal halides, carbonyls and RuO₄), all four methods put the way from the gaseous precursor to the film too far uphill, by a mean 1.6 to 1.9 eV a molecule (47% to 57% of the mean size). Their spread doesn't show this error, and how it's shared among the steps is unknown.", "That check is of clean faces. Among spectators only two values were checked, water's binding among O on Ru and CO's barrier to burning among O on Rh (with 0.44 of a layer, against the measured 0.5), and the mean absolute error was 0.18 eV (20% of the mean size) in rev-vdW-DF2, 0.33 (37%) in r²SCAN+rVV10, 0.18 (21%) in optB88-vdW and 0.27 (30%) in RPBE. These are too few for a pass.", "A lower arrangement may exist. A fragment that is no step's reactant has seldom had such a start.", "Of 161 random states and tops on covered faces, a search twice as long from another seed found one lower by over 0.1 eV for 29 (18%), by 1.12 eV at most, and only a higher one for 25. It found one for 1 of the 2 that had none.", "In 14 random cases with no spin in the narrower cells, VASP's r²SCAN+rVV10 gave the saddles' heights over their two ends within 0.008 eV of this program's on average (1.0% of their mean size), and 0.04 eV at worst."], "outcome": "On the lowest proposed path DFT couldn't converge this step's saddle, so the barrier is only an estimate, which may be too high or too low. The top is no stationary point: DFT relaxed it with its reacting coordinates held where PET-MAD's path was highest, and with springs on any other bond within the adsorbate that was about to part. ", "top_above_the_reactants_eV": {"clean": {"rev-vdW-DF2": 0.38, "r²SCAN+rVV10": 0.43, "optB88-vdW": 0.31, "RPBE": 0.3}}, "top_above_the_products_eV": {"clean": {"rev-vdW-DF2": 0.36, "r²SCAN+rVV10": 0.4, "optB88-vdW": 0.36, "RPBE": 0.41}}, "reaction_energy_eV": {"covered": {"rev-vdW-DF2": 0.43, "r²SCAN+rVV10": 0.38, "optB88-vdW": 0.54, "RPBE": 1.15, "range": "0.77 eV, 123% of their mean size (0.16 eV without RPBE)", "signs": "agree"}, "clean": {"rev-vdW-DF2": 0.02, "r²SCAN+rVV10": 0.02, "optB88-vdW": -0.05, "RPBE": -0.11}}, "in_rev-vdW-DF2": {"apart": {"Mo(C6H6)*": "Mo to 4 Mo; Mo to a spectator's C (×2)", "Mo*": "Mo to 4 Mo; Mo to a spectator's C; Mo to a spectator's N", "C6H6*": "C to 2 Mo (×4); C to 1 Mo (×2)"}, "at_the_top": {"bonds_to_the_slab_Å": {"Mo1–Mo(s)": [2.51, 2.58, 2.94, 2.99], "C4–Mo(s)": [2.6, 2.65], "C6–Mo(s)": [2.61]}, "own_bonds_Å": {"C2–C4": 1.43, "C4–C6": 1.45, "C6–C8": 1.42, "C8–C10": 1.38, "C2–C12": 1.38, "C10–C12": 1.42}, "bader_charge_e": 0.54, "bader_charges_e": {"Mo1": 0.7, "C2": 0.01, "C4": -0.2, "C6": -0.16, "C8": -0.0, "C10": -0.01, "C12": 0.0}, "work_function_eV": {"the_layer_alone": 5.12, "with_it": 4.2}, "wavenumbers_cm-1": "20i 72 86 112 145 176 180 230 251 383 399 572 586 651 683 759 818 870 926 958 961 990 997 1038 1107 1149 1161 1300 1331 1410 1432 1496 1561 2699 2974 3078 3086 3094 3104", "to_the_nearest_spectators_Å": ["Mo1–C(l) 1.97", "Mo1–C(l) 1.99", "H7–N(l) 2.56"]}}, "notes": ["Mo(C6H6)* is bound differently on the clean face (Mo to 4 Mo; C to 1 Mo (×3); C to 3 Mo; C to 2 Mo (×2)), so the two faces' values are of unlike states."], "doubts": ["Some of these results are doubtful; see the notes after them."], "notes_on_the_results": {"doubts": ["Mo(C6H6)* on the clean face has a ring that lies on the slab, and holds its Mo by only one carbon, so it's well on the way to splitting."]}, "run_times": ["a search for a fragment's layers with the learned potential PET-MAD (82 atoms): 533 s on 16 vCPUs (AMD EPYC).", "anneals by molecular dynamics, and relaxations with a learned potential, and not DFT (74 atoms): 104 s on one shared H100.", "relaxations with a learned potential, and not DFT (74 atoms): 1 s on one shared H100.", "rev-vdW-DF2 relaxation of a slab in our DFT code, 5 runs (74 atoms): 49 to 132 s each on 16 vCPUs (AMD EPYC, Intel Xeon).", "rev-vdW-DF2 single point on a slab in our DFT code, with a search for lower electronic states, 4 runs (74 to 87 atoms): 26 to 939 s each on 16 vCPUs (AMD EPYC, Intel Xeon).", "a search for a fragment's poses with the learned potential PET-MAD (77 atoms): 190 s on 16 vCPUs (AMD EPYC).", "a search for a step's saddles with the learned potential PET-MAD, 3 runs (77 to 87 atoms): 746 to 6,527 s each on 16 vCPUs (AMD EPYC, Intel Xeon).", "a search for a fragment's poses among spectators with the learned potential PET-MAD (87 atoms): 305 s on 16 vCPUs (AMD EPYC).", "rev-vdW-DF2 search for a saddle and its ends in our DFT code, with the learned potential PET-MAD choosing the steps (87 atoms): 6,439 s on 16 vCPUs (Intel Xeon).", "r²SCAN+rVV10 single point on a slab in our DFT code, with a search for lower electronic states, 2 runs (74 to 87 atoms): 206 to 537 s each on 16 vCPUs (Intel Xeon).", "optB88-vdW single point on a slab in our DFT code, with a search for lower electronic states, 2 runs (74 to 87 atoms): 46 to 238 s each on 16 vCPUs (AMD EPYC, Intel Xeon).", "RPBE single point on a slab in our DFT code, with a search for lower electronic states, 2 runs (74 to 87 atoms): 72 to 154 s each on 16 vCPUs (AMD EPYC, Intel Xeon).", "rev-vdW-DF2 force constants of an adsorbate by finite differences in our DFT code, 3 runs (87 atoms): 453 to 969 s each on 16 vCPUs (AMD EPYC, Intel Xeon)."]}